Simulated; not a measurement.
{"reaction": "RhCp(CO)(NCMe) → RhCp(NCMe) + CO", "what": "Loss of CO from (acetonitrile)(carbonyl)(cyclopentadienyl)rhodium as a neutral molecule, in the gas", "ligands": {"Cp": "cyclopentadienyl", "CO": "carbonyl", "NCMe": "acetonitrile"}, "about": "Each species is calculated as one uncharged molecule in vacuum, in its lowest form found, whatever its form in a real solid, liquid or vapour. Molecules are chosen to fill series, and some have never been made.", "series": ["Loss of CO from MCp(CO)(NCMe) as a neutral molecule, in the gas", "Loss of CO from RhCp(CO)Z (Z neutral) as a neutral molecule, in the gas"], "method": {"program": "The DFT code, in Gaussian basis sets, with all electrons and scalar relativity (X2C).", "structures": "Shapes, conformers and spins were searched with the learned potential OrbMol-v2. The lowest few of each spin were then relaxed in PBE0-D3(BJ), which also gave the harmonic vibrations. That used x2c-TZVPPall on C and H, and the energies' basis on other atoms.", "energies": "Single points on those structures, each with a search for lower electronic states, in x2c-TZVPPall (quadruple zeta from K on) with added diffuse functions, and with no counterpoise correction. Open shells are unrestricted, and so is a singlet where that lowers it. Each species has the spin that is lowest in ωB97M-V, which is the main method. ωB97M(2) is a double hybrid. Its second-order term can fail badly for a partly filled d shell, above all in the first row.", "CCSD(T)": "On restricted Hartree–Fock orbitals, in x2c-TZVPPall, plus MP2's change on going to x2c-QZVPPall with added diffuse functions. Hf to Hg instead have cc-pwCVTZ-PP and cc-pwCVQZ-PP, with core potentials. The valence is correlated, with any shells just under it, and the rest is frozen. It isn't extrapolated to a complete basis.", "thermal_terms": "An ideal gas at 1 bar, of rigid rotors with PBE0-D3(BJ)'s unscaled harmonic vibrations. The entropy of modes under about 100 cm⁻¹ is damped by Grimme's formula. Only one conformer counts, so entropies and free energies of floppy molecules are rough. All the methods share these terms, and the spin–orbit shift.", "charges_and_bond_orders": "Intrinsic charges and spin populations come from the DFT code's own form of intrinsic atomic orbitals, and bond orders are Wiberg–Mayer indices in similar orbitals.", "spin_orbit_coupling": "Its shift is that of self-consistent two-component PBE0, in a triple-zeta basis with spin–orbit core potentials on heavy atoms. A light degenerate radical has its first-order lowering instead, and a free F, Cl or Br atom has its hydride's shift plus that lowering (an atom's from the DFT code's built-in PBE atom)."}, "check_against_measurements": "This reaction counts as unchecked, as the check had too few cases like it. On 25 measured binding enthalpies of neutral ligands (mostly CO on transition metals, and amines and ethers on group 13), ωB97M-V is off by a mean of 13 kJ/mol (12%), and misses the marks that were set beforehand.", "check_of_the_search": "Of 139 random reactions that were searched again, with 2.5 times the effort and other random starts, 0 of 263 species and 2 of 32 saddles came out over 4 kJ/mol lower. The largest fall in a barrier was 41 kJ/mol (13%). The reaction enthalpies moved by a mean of 0.1 kJ/mol (0.04%). That leaves out 1 whose repeat hadn't ended.", "the_broken_bond_in_PBE0-D3(BJ)": {"ligand": "CO", "distances_Å": {"Rh–C": 1.819}, "bond_order": 1.17, "relaxed_force_constant_N_per_m": 359, "ligand's_intrinsic_charge_e": -0.16, "ligand's_Bader_charge_e": -0.21, "electronic_energy_to_part_the_unrelaxed_fragments_kJ_per_mol": 250, "their_relaxation_afterwards_kJ_per_mol": {"the rest": -14, "the ligand": -4}}, "species": [{"species": "RhCp(CO)(NCMe)", "name": "(acetonitrile)(carbonyl)(cyclopentadienyl)rhodium", "formula": "C8H8NORh", "spin": "singlet", "spins_tried": ["singlet", "triplet"], "starts_relaxed": {"by the learned potential": 38, "by DFT, until clearly higher": 2}, "in_PBE0-D3(BJ)": {"bonds_to_the_centre": [{"ligand": "Cp", "count": 1, "binds": "by 5 of its 5 possible donor atoms", "distances_Å": {"Rh–C": [2.169, 2.283, 2.284, 2.3, 2.3]}, "sum_of_those_bonds'_orders": 1.06, "ligand's_intrinsic_charge_e": -0.44}, {"ligand": "CO", "count": 1, "distances_Å": {"Rh–C": 1.819}, "bond_order": 1.17, "relaxed_force_constant_N_per_m": 359, "ligand's_intrinsic_charge_e": -0.16}, {"ligand": "NCMe", "count": 1, "distances_Å": {"Rh–N": 1.976}, "bond_order": 0.5, "relaxed_force_constant_N_per_m": 191, "ligand's_intrinsic_charge_e": 0.08}], "angles_degrees": {"C–Rh–Cp": [137], "C–Rh–N": [91], "Cp–Rh–N": [133]}, "centre's_charge_e": {"intrinsic": 0.52, "Bader": 0.51}, "dipole_moment_D": 5.48, "highest_filled_level_eV": -4.82, "orbital_gap_eV": 4.25, "zero_point_energy_kJ_per_mol": 366.4, "entropy_at_298_K_J_per_mol_K": 458, "strongest_harmonic_infrared_bands_[cm⁻¹,km/mol]": [[580, 28], [789, 77], [986, 24], [2061, 997], [2388, 136]], "atoms_Å": "Rh 0.000 0.000 0.000; C -1.529 -1.406 0.948; C -0.653 -2.068 0.027; C 0.664 -2.103 0.592; C 0.626 -1.338 1.763; C -0.730 -0.907 1.983; H -2.592 -1.269 0.831; H -0.963 -2.581 -0.871; H 1.529 -2.580 0.161; H 1.464 -1.119 2.406; H -1.070 -0.314 2.819; C -0.140 0.462 -1.754; O -0.224 0.769 -2.859; C 1.504 4.193 1.018; C 1.029 2.865 0.702; N 0.651 1.812 0.444; H 1.780 4.713 0.100; H 2.381 4.137 1.665; H 0.727 4.766 1.525"}}, {"species": "RhCp(NCMe)", "name": "(acetonitrile)(cyclopentadienyl)rhodium", "formula": "C7H8NRh", "spin": "triplet", "⟨S²⟩_in_ωB97M-V": 2.007, "spins_tried": ["singlet", "triplet"], "electronic_energies_of_other_low_spins_over_this_one_kJ_per_mol": {"broken-symmetry singlet (a mixture of spins, with ⟨S²⟩ = 0.79 in ωB97M-V)": {"ωB97M-V": 18.5, "PBE0-D3(BJ)": 18.7, "r²SCAN-D4": 18.8, "ωB97M(2)": 16.1}}, "starts_relaxed": {"by the learned potential": 98, "by DFT, until clearly higher": 2}, "in_PBE0-D3(BJ)": {"bonds_to_the_centre": [{"ligand": "Cp", "count": 1, "binds": "by 5 of its 5 possible donor atoms", "distances_Å": {"Rh–C": [2.195, 2.234, 2.235, 2.3, 2.301]}, "sum_of_those_bonds'_orders": 1.43, "ligand's_intrinsic_charge_e": -0.48}, {"ligand": "NCMe", "count": 1, "distances_Å": {"Rh–N": 1.999}, "bond_order": 0.51, "relaxed_force_constant_N_per_m": 161, "ligand's_intrinsic_charge_e": 0.05}], "angles_degrees": {"Cp–Rh–N": [146]}, "centre's_charge_e": {"intrinsic": 0.43, "Bader": 0.38}, "centre's_intrinsic_spin_population": 1.44, "dipole_moment_D": 5.78, "highest_filled_level_eV": -4.34, "orbital_gap_eV": 3.02, "zero_point_energy_kJ_per_mol": 340.6, "entropy_at_298_K_J_per_mol_K": 434, "strongest_harmonic_infrared_bands_[cm⁻¹,km/mol]": [[778, 56], [976, 49], [1022, 35], [1460, 22], [2351, 219]], "atoms_Å": "Rh 0.000 0.000 0.000; C 0.906 2.103 -0.213; C 0.193 1.812 -1.404; C -1.165 1.585 -1.061; C -1.295 1.738 0.349; C -0.009 2.057 0.870; H 1.962 2.313 -0.140; H 0.611 1.761 -2.397; H -1.963 1.358 -1.750; H -2.212 1.673 0.913; H 0.225 2.251 1.906; C 2.787 -3.554 -0.842; C 1.899 -2.449 -0.567; N 1.194 -1.565 -0.351; H 2.344 -4.215 -1.589; H 3.741 -3.185 -1.222; H 2.969 -4.127 0.068"}}, {"species": "CO", "name": "carbon monoxide", "formula": "CO", "smiles": "[C-]#[O+]", "spin": "singlet"}], "run_times": ["search over shapes, conformers and spins, with the learned potential OrbMol-v2, 3 runs (2 to 19 atoms): 11 to 226 s each on 4 vCPUs (AMD EPYC, Intel Xeon).", "PBE0-D3(BJ) relaxations and vibrations, in the DFT code, 2 runs (17 to 19 atoms): 418 to 643 s each on 8 vCPUs (AMD EPYC).", "single points in four functionals, with PBE0's charges and bond orders, in the DFT code, 3 runs (17 to 19 atoms): 335 to 575 s each on 8 vCPUs (AMD EPYC).", "PBE0-D3(BJ) relaxations and vibrations, in the DFT code (2 atoms): 6 s on 4 vCPUs (AMD EPYC).", "single points in four functionals, with PBE0's charges and bond orders, in the DFT code (2 atoms): 9 s on 4 vCPUs (AMD EPYC).", "PBE0 single points without and with spin–orbit coupling, in the DFT code, 2 runs (17 to 19 atoms): 24 to 78 s each on 8 vCPUs (AMD EPYC).", "CCSD(T) in a triple-zeta basis, and MP2 in a quadruple-zeta one, in the DFT code (19 atoms): 25 s on one H100.", "CCSD(T) in a triple-zeta basis, and MP2 in a quadruple-zeta one, in the DFT code (17 atoms): 99 s on one H200.", "PBE0 single points without and with spin–orbit coupling, in the DFT code (2 atoms): 3 s on 4 vCPUs (AMD EPYC).", "CCSD(T) in a triple-zeta basis, and MP2 in a quadruple-zeta one, in the DFT code (2 atoms): 3 s on 4 vCPUs (AMD EPYC).", "PBE0-D3(BJ) single points of the two unrelaxed fragments, in the DFT code (17 atoms): 11 s on 8 vCPUs (AMD EPYC)."]}